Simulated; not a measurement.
{"formula": "Pb5Zr4TiO15", "space_group": "Cm", "property": "lattice thermal conductivity", "of": {"temperature_K": 300}, "method": {"name": "harmonic phonons by finite displacements in r²SCAN", "program": "Our DFT code for the forces and phonopy 4.13 for the interpolation, with our own scripts for the force constants and sums", "known_error": "In our tests of r²SCAN, 11 of 136 crystals with a measured structure had an imaginary mode, and in 7 crystals whose lowest mode was at 20i to 73i cm⁻¹, VASP's lay within 9 cm⁻¹ of it."}, "notes": ["Wavevectors q are in the reciprocal axes of the conventional cell.", "The vibrations are calculated without spin–orbit coupling, which can shift them with such heavy atoms.", "The remaining notes are on the crystal's structure and ground state.", "In a wide-gap oxide of Ti, V, Nb, Ta, Mo or W, the gap in r²SCAN is typically 0 to 15% below the measured edge of absorption, by our tests.", "With spin–orbit coupling a gap in r²SCAN is usually too narrow, so it needn't be nearer the real one than the gap without."], "caution": "Some of these results are doubtful; see the notes after them.", "structure": {"cell": {"a": 5.959, "b": 5.865, "c": 20.567, "beta": 90.74}, "sites": [["Pb", "2a", 0, 0, 0], ["Pb", "2a", 0.0004, 0, 0.204], ["Pb", "2a", -0.0019, 0, 0.7963], ["Pb", "2a", -0.0017, 0, 0.408], ["Pb", "2a", 0.9945, 0, 0.5936], ["Zr", "2a", 0.4425, 0, 0.704], ["Zr", "2a", 0.4457, 0, 0.315], ["Zr", "2a", 0.4443, 0, 0.9077], ["Zr", "2a", 0.4455, 0, 0.1115], ["Ti", "2a", 0.468, 0, 0.5099], ["O", "2a", 0.3956, 0, 0.6049], ["O", "2a", 0.4003, 0, 0.0126], ["O", "2a", 0.4, 0, 0.421], ["O", "2a", 0.3993, 0, 0.8088], ["O", "2a", 0.402, 0, 0.2165], ["O", "4b", 0.1554, 0.2525, 0.5147], ["O", "4b", 0.1613, 0.2368, 0.7122], ["O", "4b", 0.1637, 0.2364, 0.1196], ["O", "4b", 0.1655, 0.2375, 0.3231], ["O", "4b", 0.1624, 0.2363, 0.9157]], "relaxed_in": "r²SCAN", "starting_structure": "a calculated one from the Materials Project"}, "values": {"conductivity_W_per_m_K": null}, "ground_state": {"method": "r²SCAN", "program": "our DFT code", "energy_above_hull_meV_per_atom": 34, "magnetic_order": "none"}, "notes_on_the_results": {"notes": ["No conductivity was calculated, since the Boltzmann equation needs every phonon to be real.", "There are imaginary modes at 2 of the 6 wavevectors that were calculated. The lowest calculated mode is 53i cm⁻¹ at q = (1, 0, 1/2). It has 100% of its kinetic energy on O. O moves furthest. So the crystal would distort at 0 K, unless zero-point motion prevents it. Heat can make such a structure stable, which harmonic phonons can't show."]}, "run_times": {"this_property": ["Our DFT code, r²SCAN single point, 376 runs: from 23 s (25 atoms, 120 k-points) to 1.7 min (50 atoms, 60 k-points) on 16 vCPUs (AMD EPYC), summing to 5.5 h.", "Our DFT code, r²SCAN DFPT permittivity and Born charges with their ground state (25 atoms, 32 k-points, further k-points of its own for the field's response): 36 s on 16 vCPUs (AMD EPYC).", "phonopy, phonon spectrum and thermal properties from given force constants (25 atoms): 20 s on 4 vCPUs (Intel Xeon).", "phonopy, phonon density of states from given force constants (25 atoms): 5 s on 4 vCPUs (Intel Xeon).", "Together these used 89 vCPU-hours."]}}